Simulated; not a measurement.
{"formula": "Sc2InP", "space_group": "R-3m", "property": "electric field gradients and quadrupole couplings", "method": {"name": "r²SCAN", "program": "dft", "known_error": "In our tests on 74 crystals, 83 quadrupole couplings of various elements lay typically 10% from the measured ones, and within 25% four times in five, though small ones can be far off."}, "notes": ["The gradients are for atoms at rest. Vzz is the tensor's principal value of largest size. A coupling is the size of eQVzz/h, for the isotope's tabulated quadrupole moment Q (Stone, IAEA, INDC(NDS)-0833, 2021).", "Spin–orbit coupling is left out, which can move the gradients at and beside In. In our tests it moved some heavy elements' by next to nothing, and Bi's in Bi₂Se₃ by over half."], "caution": "Some of these results are doubtful; see the notes after them.", "values": {"sites": {"Sc": {"Vzz_1e21_V_per_m2": 0.48, "asymmetry": 0.0, "isotope": "45Sc", "quadrupole_coupling_size_MHz": 2.53, "highest_NQR_line_MHz": 0.542}, "In": {"Vzz_1e21_V_per_m2": -26.8, "asymmetry": 0.0, "Vzz_axis": "along c", "isotope": "115In", "quadrupole_coupling_size_MHz": 501, "highest_NQR_line_MHz": 83.5}, "P": {"Vzz_1e21_V_per_m2": 0.53, "asymmetry": 0.0}}}, "structure": {"cell": {"a": 3.65, "c": 22.815}, "sites": [["Sc", "6c", 0, 0, 0.232], ["In", "3a", 0, 0, 0], ["P", "3b", 0, 0, 0.5]], "relaxed_in": "r²SCAN", "starting_structure": "a calculated one from the Alexandria database"}, "ground_state": {"method": "r²SCAN", "program": "dft", "energy_above_hull_meV_per_atom": 61, "magnetic_order": "none"}, "notes_on_the_results": {"notes": ["By Löwdin's projections, In's p orbital along the axis of Vzz holds 1.11 electrons, and the two across it 0.66 each on average. These counts move charge from anions to cations, so they compare only between sites with like neighbours, and to about 0.03 electron. In our tests such counts followed large changes of a gradient, but not always those of about 10%.", "At Sc and P, a coarser mesh of k-points may change the gradient by up to a quarter, or by 0.04 × 10²¹ V/m² where it is small."]}, "run_times": {"this_property": ["r²SCAN single point with electric field gradients, 2 runs (4 atoms): 7 s (5,324 k-points) and 20 s (12,500 k-points) on 16 vCPUs (AMD EPYC).", "r²SCAN single point (4 atoms, 2,700 k-points): 28 s on 4 vCPUs (Intel Xeon).", "Together these used 9.1 vCPU-minutes."]}}